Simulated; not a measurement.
{"formula": "Sb2Se3", "space_group": "R-3c", "property": "Seebeck coefficient against doping and temperature", "of": {"carriers": "electrons"}, "method": {"name": "Boltzmann equation at a constant relaxation time, on r²SCAN's bands with spin–orbit coupling and without rVV10", "program": "The DFT code and BoltzTraP2 26.3.1", "known_error": "In our tests on six undoped semimetals at 300 K, it had the wrong sign in four, and missed the measured coefficients by 9 to 177 μV/K. In later tests with the DFT code on ScAs and WSi₂, whose bands overlap by over 1 eV, it had the right signs, and missed their small coefficients by up to 7 μV/K. In our tests on 18 doped crystals with gaps under 1 eV in r²SCAN, it missed 76 measured coefficients by 24 μV/K in the median, and nine in ten by under 100."}, "notes": ["BoltzTraP2 interpolated the bands from 472 k-points that symmetry leaves distinct, and misses further points near the edges by about 1 meV.", "Each mass is that of one parabolic band with as many electrons and the same conductivity or Seebeck coefficient. Those are of the electrons alone, and count the undoped crystal's own among them.", "The values without an axis are for grains of all orientations side by side.", "While one sign of carrier conducts, the coefficient depends on how the relaxation time changes with energy, and not on its length. The second set of values has scattering in proportion to the density of states, which in doped crystals missed measurements by more, nearly always falling short, and sometimes had the wrong sign.", "The highest power factor is sought among the dopings of 10¹⁷ to 10²¹ per cm³ that give the coefficient the carriers' own sign, and leave the Fermi level within 0.5 eV of the gap.", "Doping only moves the Fermi level in the static crystal's bands, which is crude at 10²¹ per cm³. Phonon drag and polarons are left out, and whether the crystal can be so doped or so heated isn't calculated.", "The remaining notes are on the crystal's structure and ground state.", "The ground state's two gaps alone don't show whether spin–orbit coupling has inverted the bands."], "caution": "Some of these results are doubtful; see the notes after them.", "values": {"net_doping_per_cm3": [1e+18, 1e+19, 1e+20, 1e+21], "seebeck_coefficient_microvolt_per_K": {"300 K": [-135, -279, -140, -44], "600 K": [-49, -127, -216, -81], "900 K": [-38, -63, -195, -110]}, "seebeck_coefficient_with_scattering_by_density_of_states_microvolt_per_K": {"300 K": [136, -118, -59, -9], "600 K": [117, 108, -50, -29], "900 K": [96, 97, 60, -40]}, "seebeck_coefficient_by_axis_microvolt_per_K": {"a": {"300 K": [-114, -274, -136, -40], "600 K": [-23, -100, -207, -75], "900 K": [-12, -35, -175, -103]}, "c": {"300 K": [-208, -293, -152, -51], "600 K": [-142, -212, -239, -93], "900 K": [-126, -152, -243, -123]}}, "conductivity_over_relaxation_time_1e18_per_ohm_m_s": {"300 K": [0.51, 1.5, 13, 76], "600 K": [3.1, 3.2, 11, 68], "900 K": [6.9, 7.0, 11, 60]}, "conductivity_over_relaxation_time_by_axis_1e18_per_ohm_m_s": {"a": {"300 K": [0.59, 1.7, 14, 76], "600 K": [3.6, 3.7, 11, 67], "900 K": [8.0, 8.0, 11, 59]}, "c": {"300 K": [0.34, 1.2, 11, 77], "600 K": [2.0, 2.3, 9.3, 70], "900 K": [4.8, 5.0, 9.3, 63]}}, "undoped_seebeck_coefficient_microvolt_per_K": {"300 K": -45, "600 K": -39, "900 K": -35}, "undoped_seebeck_coefficient_with_scattering_by_density_of_states_microvolt_per_K": {"300 K": 159, "600 K": 118, "900 K": 96}, "undoped_seebeck_coefficient_by_axis_microvolt_per_K": {"a": {"300 K": -23, "600 K": -14, "900 K": -9}, "c": {"300 K": -125, "600 K": -132, "900 K": -123}}, "undoped_conductivity_over_relaxation_time_1e18_per_ohm_m_s": {"300 K": 0.49, "600 K": 3.1, "900 K": 6.9}, "undoped_conductivity_over_relaxation_time_by_axis_1e18_per_ohm_m_s": {"a": {"300 K": 0.58, "600 K": 3.6, "900 K": 8.0}, "c": {"300 K": 0.31, "600 K": 2.0, "900 K": 4.7}}, "undoped_carriers_of_each_sign_per_cm3": {"300 K": 1.5e+18, "600 K": 1.2e+19, "900 K": 3.3e+19}, "fermi_level_above_the_conduction_band_bottom_eV": {"300 K": [-0.06, -0.02, 0.07, 0.22], "600 K": [-0.1, -0.08, 0.02, 0.2], "900 K": [-0.15, -0.13, -0.05, 0.18]}, "conductivity_mass_in_electron_masses": {"300 K": [0.19, 0.19, 0.22, 0.37], "600 K": [0.26, 0.26, 0.28, 0.41], "900 K": [0.34, 0.34, 0.35, 0.47]}, "seebeck_mass_in_electron_masses": {"300 K": [1.0, 1.0, 1.2, 1.5], "600 K": [1.3, 1.3, 1.3, 1.4], "900 K": [1.4, 1.4, 1.4, 1.4]}, "highest_power_factor_over_relaxation_time_1e10_W_per_m_K2_s": {"300 K": 27, "600 K": 64, "900 K": 84}, "doping_at_that_power_factor_per_cm3": {"300 K": 2e+20, "600 K": 3e+20, "900 K": 5e+20}, "seebeck_coefficient_at_that_power_factor_microvolt_per_K": {"300 K": -103, "600 K": -150, "900 K": -154}, "gap_of_these_bands_eV": 0.09}, "structure": {"cell": {"a": 7.324, "c": 19.223}, "sites": [["Sb", "12c", 0, 0, 0.1577], ["Se", "18e", 0.2922, 0, 0.25]], "relaxed_in": "r²SCAN+rVV10", "starting_structure": "a calculated one from the Alexandria database"}, "ground_state": {"method": "r²SCAN+rVV10", "program": "dft", "energy_above_hull_meV_per_atom": 115, "magnetic_order": "none"}, "notes_on_the_results": {"notes": ["The undoped crystal's own electrons and holes change the coefficient by 10 μV/K or more up to 10¹⁹ per cm³ at 300 K, up to 10²⁰ at 600 K and up to 10²⁰ at 900 K, and the second set's often at heavier doping and lower temperature too. Those values hang on the gap, and on giving electrons and holes the same relaxation time. r²SCAN usually makes a gap too narrow. HSE06 gives these bands a gap of 0.30 eV.", "The bands have a gap of 0.09 eV, against a gap of 0.13 eV without spin–orbit coupling. A narrow gap or an overlap can change much with the method, and these results with it.", "Within 0.3 eV of their bottom, the conduction bands have minima at a point near k = (0, 0.32, 0.73) (6 valleys), at a point near k = (0.22, 0.22, 0) (6 valleys, 0.09 eV higher) and at a point near k = (0, 0, 0.35) (2 valleys, 0.10 eV higher). Here k is in the reciprocal axes of the conventional cell. Valleys with a barrier of under 15 meV between them count as one.", "The undoped values hang on the gap, and the coefficient above all on the assumption that electrons and holes have the same relaxation time. At 300, 600 and 900 K the two sets disagree even in its sign, so the bands alone don't settle it.", "The remaining notes are on the crystal's structure and ground state.", "The crystal lies 115 meV per atom above another structure of this formula, a measured one (COD 1537807) in space group Pnma, whose strongest bonds, judged by their lengths, form chains.", "In r²SCAN+rVV10, a gap as narrow as this crystal's is often half the real one, or less."]}, "run_times": {"this_property": ["r²SCAN single point, 2 runs (10 atoms): 7 s (50 k-points) and 10 s (5×5×5 k-mesh) on 4 vCPUs (AMD EPYC).", "r²SCAN single point with band energies, 4 runs (10 atoms, 108 k-points): from 12 s (bands at 19 k-points) to 18 s (bands at 62 k-points) on 4 vCPUs (AMD EPYC), summing to 61 s.", "r²SCAN+SOC single point with band energies, 4 runs (10 atoms, 4×4×4 k-mesh): from 15 s (bands at 19 k-points) to 76 s (bands at 216 k-points) on 16 vCPUs, summing to 3.1 min.", "BoltzTraP2, band interpolation and Boltzmann transport (10 atoms, 7 bands, 472 irreducible k-points): 10 s on 4 vCPUs (AMD EPYC).", "BoltzTraP2, band interpolation and search for valleys (10 atoms, 7 bands, 472 irreducible k-points): 8 s on 4 vCPUs (AMD EPYC).", "Together these used 56 vCPU-minutes."]}}